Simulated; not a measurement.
{"formula": "ScAlO3", "space_group": "Pnma", "property": "the elastic constants, and the bulk, shear and Young's moduli", "method": {"name": "small strains, starting from the crystal as relaxed in vdW-DF-cx", "program": "VASP 6.6.1", "run_in": "vdW-DF-cx", "as_run": ["VASP strained the relaxed crystal, in vdW-DF-cx."], "in_general": "The cell is strained slightly along each independent direction, its atoms are relaxed, and the elastic constants are read from the stresses, in the ground state's own method and magnetic order. The moduli are Hill's means for a dense polycrystal at 0 K. They say how a perfect crystal gives at first, and nothing of when it yields or breaks. Our DFT code, VASP or ABINIT gives the forces and stresses, and our own scripts fit the constants to them. Outside our DFT code they also relax the atoms, and they correct VASP's stress for its cutoff."}, "notes": ["VASP strained the relaxed crystal, in vdW-DF-cx."], "structure": {"cell": {"a": 5.233, "b": 7.219, "c": 4.93}, "sites": [["Sc", "4c", 0.0702, 0.25, 0.4779], ["Al", "4a", 0, 0, 0], ["O", "4c", 0.4546, 0.25, 0.6225], ["O", "8d", 0.194, 0.5624, 0.6903]], "relaxed_in": "vdW-DF-cx", "starting_structure": "a measured one from the Crystallography Open Database"}, "values": {"bulk_modulus_in_GPa": 219, "shear_modulus_in_GPa": 125, "Young's_modulus_in_GPa": 316}, "notes_on_the_results": {"notes": ["Elastic constants in GPa (atoms relaxed under strains of about 1%, x along a and y in the plane of a and b): C₁₁ = 443, C₁₂ = 152, C₁₃ = 137, C₂₂ = 313, C₂₃ = 132, C₃₃ = 388, C₄₄ = 120, C₅₅ = 117, C₆₆ = 158.", "A polycrystal, by Hill's mean: bulk modulus 219 GPa, shear modulus 125 GPa, Young's modulus 316 GPa, Poisson's ratio 0.26."]}, "run_times": {"this_calculation": ["The learned potential PET-OMat, finite-difference Hessian to precondition DFT's relaxation, 7 runs (20 atoms): 9 to 12 s each on 4 vCPUs (AMD EPYC), summing to 75 s.", "VASP, vdW-DF-cx relaxation in a fixed cell for the elastic constants, 7 runs (20 atoms, 96 k-points): from 1.9 min (2 steps) to 3.7 min (3 steps) on 32 vCPUs, summing to 21 min.", "Together these used 11 vCPU-hours."]}}